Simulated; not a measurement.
{"formula": "Sr2Pb2ErCu3O8", "space_group": "P4/mmm", "property": "orbital make-up of the electronic states", "method": {"name": "r²SCAN+U (U = 3 eV on Cu), with Löwdin's projections of the states", "program": "our DFT code", "known_error": "In our tests on eleven compounds of Cr to Ni, VASP's U, which acts on other orbitals than our DFT code's, gave the d states 1 to 9 points more of the valence edge, in one made the lowest empty state another band's, and moved the d states' centre up by up to 0.4 eV and the anion's p down by up to 0.6 in the five where those were compared, while another choice of orbitals often changes a share by 10 to 60% of itself."}, "notes": ["Our DFT code projects the states on free atoms' orbitals, made orthogonal by Löwdin's method, and our own script averages over energy, so counts and shares are approximate.", "A shell's centre is the mean energy of the middle 80% of its filled states, over all its element's atoms, and its marks are the means around their 10% and 90% points. Its count includes its share of the bonds, so a formally empty shell has one too.", "What a shell has below the lowest energy that is counted, as in the 2s bands of N, O and F, is left out, so its count can be short.", "Energies are from the valence-band top, and states are counted down to −12 eV, or −17 for Pb 6s. A shell may have gaps between its marks, so its centre is a mean and needn't be a level. Weight in a distant band can pull a mark far out, and the centre too.", "The U lowers the filled states of the shell that it acts on and raises the empty ones, so these figures depend on its size.", "The shares of the highest filled and the lowest empty state are means over any states that are degenerate with them. Those within 0.3 eV can differ, since a flatter band nearby can outweigh that state.", "The rest of the states lies in shells that aren't named, such as most elements' outer s, or in no orbital, as between the atoms. Most metals' empty p shells aren't projected on, so their neighbours' counts and shares take in part of that weight.", "The empty d shell of Sr is projected on for the shares, and not for the counts.", "The d shells of Sr and Er are wide enough to take in part of the neighbours' states, so their weight in the filled states can be too high.", "These states are calculated without spin–orbit coupling, which would split Pb 6p.", "The remaining notes are on the crystal's structure and ground state.", "Er is calculated as trivalent, with its 4f electrons held in the core, so their moment and levels are left out. Its PAW file is pslibrary's, regenerated with an added f projector that was set by agreement with VASP.", "VASP's runs for spin–orbit coupling didn't start from the ground state's filling of the orbitals, and with a U they may have ended in others.", "In our tests on ten oxides and oxychlorides of divalent Cu, the gap in r²SCAN with a U missed measured ones by 0.4 eV on average, and was from 1.0 too narrow to 0.4 too wide.", "The ground state's values with spin–orbit coupling are our DFT code's without it, plus the changes that VASP finds in r²SCAN+U, since our DFT code can't add it with our PAW files that hold 4f electrons in the core.", "r²SCAN+U can choose the wrong magnetic order, or give one to a crystal that really has none.", "Where Cu is beyond divalent, the gap and the moments can be false: r²SCAN with a U gave both to LaCuO₃, whose films are paramagnetic metals (Wang et al., arXiv:2504.07369, 2025)."], "caution": "The crystal's structure or ground state is in some doubt; see the notes after the results.", "values": {"filled_shells": {"Pb 6s": {"electrons_per_atom": 1.8, "centre_eV": -6.65, "lower_mark_eV": -8.3, "upper_mark_eV": -1.1}, "Pb 6p": {"electrons_per_atom": 1.2, "centre_eV": -3.3, "lower_mark_eV": -5.7, "upper_mark_eV": -1.1}, "Er 5d": {"electrons_per_atom": 1.2, "centre_eV": -3.85, "lower_mark_eV": -6.1, "upper_mark_eV": -1.8}, "Cu 3d": {"electrons_per_atom": 9.3, "centre_eV": -3.56, "lower_mark_eV": -5.7, "upper_mark_eV": -1.5}, "O 2p": {"electrons_per_atom": 5.1, "centre_eV": -2.92, "lower_mark_eV": -5.7, "upper_mark_eV": -1.1}}, "shares_within_0.3_eV_of_the_valence_band_top_percent": {"O 2p": 64, "Pb 6s": 14, "Cu 3d": 13, "Pb 6p": 5, "the rest": 2}, "shares_within_0.3_eV_of_the_conduction_band_bottom_percent": {"Cu 3d": 66, "O 2p": 18, "Pb 6p": 1, "Er 5d": 1, "the rest": 14}, "shares_of_the_highest_filled_state_percent": {"O 2p": 63, "Pb 6s": 24, "Cu 3d": 6, "Pb 6p": 6, "Sr 4d": 1, "the rest": 1}, "shares_of_the_lowest_empty_state_percent": {"Cu 3d": 69, "O 2p": 14, "Pb 6p": 1, "Er 5d": 1, "the rest": 16}}, "structure": {"cell": {"a": 3.796, "c": 15.784}, "sites": [["Sr", "2g", 0, 0, 0.2187], ["Pb", "2h", 0.5, 0.5, 0.3858], ["Er", "1a", 0, 0, 0], ["Cu", "1b", 0, 0, 0.5], ["Cu", "2h", 0.5, 0.5, 0.1028], ["O", "2g", 0, 0, 0.3819], ["O", "2h", 0.5, 0.5, 0.2497], ["O", "4i", 0, 0.5, 0.0897]], "relaxed_in": "r²SCAN+U (U = 3 eV on Cu)", "starting_structure": "a calculated one from the Materials Project"}, "ground_state": {"method": "r²SCAN+U", "program": "our DFT code", "energy_above_hull_meV_per_atom": 18, "magnetic_order_without_4f_moments": "antiferromagnetic"}, "notes_on_the_results": {"notes": ["The remaining notes are on the crystal's structure and ground state.", "The electrons with a U may settle in several states, and this is the lowest that a search found in this cell."]}, "run_times": {"this_property": ["Our DFT code, r²SCAN+U single point with density of states, 2 runs (32 atoms, 75 k-points, 484-point k-mesh for the density of states, spin-polarised): 2.1 to 2.3 min each on 16 vCPUs (AMD EPYC).", "Of these, the runs added for the analysis of the shells (methods run: r²SCAN+U) used 34 vCPU-minutes.", "Of these, the runs added for the analysis of the band edges (methods run: r²SCAN+U) used 36 vCPU-minutes.", "A calculation may also rest on runs that weren't added for it."]}}